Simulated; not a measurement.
{"formula": "FeCo", "space_group": "Pm-3m", "property": "dilute substitutional solute", "of": {"solute": "Ni"}, "method": {"name": "r²SCAN supercell, relaxed in a fixed cell and corrected for its strain", "program": "dft", "known_error": "In pure non-magnetic metals, plain r²SCAN missed 22 measured heats of solution by 0.13 eV on average and up to 0.5, 32 changes of volume by 0.6 Å³ and up to 3.8, with transition metals' the worst, and 18 bindings with a vacancy by 0.07 eV and up to 0.2, and all three heats at saturation were 0.3 to 0.7 eV too high; no compound was checked; no magnet was checked in this functional."}, "notes": ["Those differ slightly, which adds to the error of any difference between the runs, and can by itself fail a check.", "One atom of Ni took the place of one of Co or Fe in a ferromagnetic supercell of 64 atoms that repeats every 9.8 Å, and the atoms were relaxed in the fixed cell. Each of two unlike sites was calculated.", "No site between the atoms was calculated. Each relaxation kept its starting symmetry, so a lower form with less would have been missed. Zero-point motion and the entropy of vibrations are left out.", "The remaining notes are on the crystal's structure and ground state.", "r²SCAN can give a metal moments that are too large, or that the real one lacks, and can choose the wrong order."], "structure": {"cell": {"a": 2.838}, "sites": [["Fe", "1a", 0, 0, 0], ["Co", "1b", 0.5, 0.5, 0.5]], "relaxed_in": "r²SCAN", "starting_structure": "a measured one from the Crystallography Open Database"}, "values": {"replaces": "Co", "heat_of_solution_from_its_element_eV": 0.22, "chemical_potential_of_the_replaced_atom_for_that_heat_from_its_element_eV": -0.33, "replaces_at_saturation": "Fe", "heat_of_solution_at_saturation_eV": 0.34, "change_of_volume_Å3_per_solute_atom": 0.2, "solute_moment_μB": 1.0}, "ground_state": {"method": "r²SCAN", "program": "dft", "energy_above_hull_meV_per_atom": 0, "magnetic_order": "ferromagnetic"}, "notes_on_the_results": {"notes": ["Its heat of solution on Co is 0.22 eV, counted from ferromagnetic fcc Ni (space group Fm-3m). That is for the growth of the host that favours the solute most, with a chemical potential, counted from the element at 0 K, of −0.33 eV for Co, in equilibrium with solid Fe₉Co₇ from the Materials Project. It would be 0.29 eV on Fe, in the growth that favours each. At saturation the heat on Fe is 0.34 eV, with chemical potentials, counted from the elements at 0 K, of −0.03 eV for Ni and −0.42 eV for Fe, in equilibrium with solid Co₃Ni from the Materials Project and solid FeNi₃ from the Materials Project. The higher that is, the less dissolves.", "Relaxing moves the nearest atoms: 8 Fe by 0.02 Å outwards on average; 6 Co by 0.02 Å inwards on average. By the cell's stress and the host's bulk modulus, each atom of Ni would hardly change the crystal's volume, by 0.2 Å³. The Ni has a moment of 0.96 μB, along the host's. It changes the crystal's net moment by −0.84 μB."]}, "run_times": {"this_property": ["Choice of a supercell: 4 s on 16 vCPUs (AMD EPYC).", "r²SCAN single point, 3 runs (2 atoms, 6,912 k-points, spin-polarised): 5 to 9 s each on 4 vCPUs (AMD EPYC), summing to 22 s.", "r²SCAN single point, 4 runs (64 atoms, spin-polarised): from 31 s (3×3×3 k-mesh) to 2.0 min (6×6×6 k-mesh) on 16 vCPUs (AMD EPYC), summing to 5.1 min.", "r²SCAN relaxation in a fixed cell, 4 runs (64 atoms, 3×3×3 k-mesh, spin-polarised): from 26 s (2 steps) to 49 s (4 steps) on 16 vCPUs (AMD EPYC), summing to 2.6 min.", "r²SCAN single point, 2 runs (64 atoms, 3×3×3 k-mesh, spin-polarised): 84 to 91 s each on 16 vCPUs (AMD EPYC).", "Together these used 2.9 vCPU-hours.", "Its runs, timed or not, include those on the perfect crystal, but not any shared ones behind its elements' energies and its competing phases."]}}